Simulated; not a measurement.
{"material": "amorphous SiO₂/largely crystalline HfO₂ with an oxide layer of 50% B and 50% V", "family": "dipole layers between amorphous silica and largely crystalline hafnia", "design": {"dopant": "B", "codopant": "V", "share": 50}, "added_cations_1e14_per_cm2": {"B": 3.63, "V": 3.63}, "method": "Learned potentials made this structure. NEP89 quenched the two films, and PET-MAD relaxed them, and then, with every mass set to 25 u, melted the middle of the stack at 5000 K, held it at 3200 K for 4.5 ps, cooled it to 1400 K in 9 ps and then to 100 K, and relaxed it. r²SCAN at 500 eV (PAW, Γ point, dipole correction) then relaxed it for up to 12 steps, towards 0.12 eV/Å. Atoms tagged 0 stayed where the potentials put them, and those tagged 2 moved as one body. The undoped stacks' and crystalline oxides' values were calculated beforehand in the DFT code, with the same PAW files. A threshold shift is the vacuum step of a blank, which is the same stack with a layer of HfO₂, less this stack's.", "check_against_measurements": "This method missed its check: for six elements, differences between mean shifts were 0.32 V off, where 0.25 was allowed and predicting no change gives 0.44. That supports a large change's direction, and not its size. The other quantities are unchecked. No measured shift was compared for B. No measured shift was compared for V.", "limits": "There is no silicon channel, gate metal or fixed charge, and the layer was put at the interface by hand. The potentials have no explicit long-range electrostatics. PET-MAD's energies favour large dipoles more than r²SCAN's do, so it probably exaggerates differences between layers. The slab's free faces can set its gap. The melt's height is fixed by an assumed volume for each oxide, which the added thickness mostly repeats.", "note": "This is one small glass. Its step scatters from glass to glass by 0.6 to 1.2 V, depending on the layer, so only the mean of many is a prediction. A state's shares are as the DFT code divides it among the atoms, and another division would give other shares.", "zero_of_the_shifts": "The blank only adds HfO₂ to HfO₂, which should shift nothing, yet its vacuum step lies 0.26 ± 0.05 V from that of the stack with no layer, for an unknown cause. So the zero of these shifts is unsure by about that much, and those from the blank were mostly more negative than the measured ones. This layer's mean shift is negative from the blank and positive from the stack with no layer, so the calculation doesn't show which way it moves a threshold.", "threshold_shift_of_all_cells_V": {"mean": -0.164, "standard_error": 0.074, "cells": 119, "mean_from_the_stack_with_no_layer": 0.111}, "r2SCAN": {"vacuum_step_hafnia_less_silica_eV": 1.435, "slab_gap_eV": 1.244, "highest_filled_state_shares": {"O": 0.92, "Si": 0.0, "Hf": 0.04, "V": 0.02, "B": 0.02}, "lowest_empty_state_shares": {"O": 0.26, "Si": 0.01, "Hf": 0.01, "V": 0.72, "B": 0.0}, "threshold_shift_V": -2.984, "largest_force_left_eV_per_angstrom": 3.113, "dopants": {"B": {"effective_coordination_number": 2.95, "oxygen_bond_angstrom": 1.358, "share_of_its_oxygens_on_Si": 0.17, "share_of_its_oxygens_on_Hf": 0.75}, "V": {"effective_coordination_number": 3.61, "oxygen_bond_angstrom": 1.71, "share_of_its_oxygens_on_Si": 0.07, "share_of_its_oxygens_on_Hf": 0.64}}, "Si_O_Si_bridges": 45, "oxygens_on_one_Si": 5, "O_O_bonds": 0}, "structure_from_the_learned_potentials": {"cell_angstrom": [10.5, 10.5, 29.0], "elements": "O O Si O O O O O O O Si O O O Si Si O O Si Si O O Si Si O O Si O Si Si O Si Si Si Si Si O Si Si O Si O Si O O O O O Si O O O O O O Si O O O O O O O Si O O Si O O O O O Hf O O Hf O O O O O Hf Hf Hf O Hf O O O O Hf O O O Hf O O Hf Hf O O O O O O O Hf O O O Hf Hf Hf O O O O O O O O Hf O O O Hf Hf Hf O Hf O Hf O O Hf O O O O Hf Hf Hf O O O V O B O B V O V O O O O O O O O B V O O B O O", "tags": "010111010010110100001001011111000111000000000101000011110111110111111000211212212211112222212211112211211212211121122121221121121222211211221221111111111111111111111111", "positions_angstrom": [[8.918, 8.432, 8.225], [3.509, 10.018, 12.36], [9.775, 1.052, 6.991], [7.729, 10.104, 9.989], [9.924, 8.781, 10.671], [5.472, 0.754, 10.892], [4.837, 8.443, 7.823], [9.692, 6.977, 12.46], [6.283, 1.078, 8.439], [0.777, 1.049, 6.404], [6.203, 7.435, 11.049], [5.702, 6.305, 5.395], [1.939, 2.87, 12.148], [5.098, 6.566, 9.908], [7.134, 6.383, 6.267], [2.571, 9.129, 13.378], [3.78, 4.45, 5.14], [2.109, 9.531, 5.279], [1.842, 8.138, 6.12], [5.511, 2.351, 7.793], [6.988, 7.024, 16.963], [2.535, 3.349, 7.093], [4.111, 5.93, 5.79], [8.033, 3.801, 10.301], [6.579, 3.515, 7.57], [1.391, 8.455, 12.492], [0.486, 1.453, 9.734], [3.835, 4.684, 11.592], [10.283, 8.489, 12.256], [8.599, 8.76, 9.772], [4.159, 5.885, 7.414], [8.142, 3.76, 7.292], [2.794, 3.078, 8.662], [0.53, 2.003, 12.016], [2.234, 4.254, 11.322], [10.007, 5.407, 12.339], [8.94, 2.442, 6.692], [2.239, 0.499, 5.977], [9.228, 8.556, 6.634], [8.087, 7.658, 5.865], [5.133, 6.892, 8.257], [8.111, 5.044, 6.267], [3.501, 2.99, 5.829], [4.367, 2.756, 8.862], [4.866, 2.257, 6.319], [0.818, 0.618, 11.123], [2.849, 6.98, 5.471], [6.419, 4.311, 10.415], [3.508, 9.333, 8.152], [3.264, 0.193, 7.258], [6.653, 6.576, 7.809], [2.259, 8.384, 7.689], [7.616, 7.555, 10.351], [1.039, 5.261, 11.736], [10.382, 2.711, 10.624], [4.454, 10.004, 11.081], [0.204, 7.961, 6.177], [2.305, 4.223, 9.687], [7.712, 2.2, 10.463], [5.959, 6.233, 12.106], [5.464, 8.766, 11.356], [2.067, 10.17, 14.464], [8.663, 4.085, 8.803], [6.823, 0.93, 9.982], [3.598, 9.71, 9.718], [8.846, 4.655, 11.431], [5.259, 5.172, 11.073], [1.891, 1.785, 9.031], [9.976, 4.831, 13.86], [9.102, 10.183, 6.382], [2.8, 1.732, 5.046], [9.939, 0.973, 8.611], [10.36, 8.008, 23.527], [5.112, 10.307, 20.302], [1.448, 2.786, 20.253], [6.86, 2.76, 23.529], [1.214, 4.416, 15.999], [1.613, 4.053, 23.901], [3.36, 1.284, 22.14], [1.709, 7.928, 20.492], [10.358, 9.259, 21.943], [3.36, 2.758, 23.527], [1.41, 1.112, 18.945], [10.276, 8.52, 19.826], [0.548, 7.019, 18.784], [7.074, 3.101, 16.733], [8.61, 1.614, 23.954], [3.36, 6.535, 22.142], [6.861, 6.534, 22.141], [8.609, 9.303, 23.901], [8.61, 5.422, 22.429], [8.526, 10.428, 20.253], [10.361, 6.537, 22.138], [1.609, 1.612, 23.952], [9.153, 0.502, 14.53], [0.148, 4.52, 18.624], [8.956, 4.02, 16.282], [8.66, 0.576, 18.279], [3.36, 8.008, 23.529], [5.11, 1.612, 23.953], [0.051, 10.166, 18.441], [3.601, 4.764, 17.873], [10.36, 1.286, 22.141], [9.952, 2.066, 18.928], [6.745, 10.263, 18.333], [5.111, 6.862, 23.953], [4.853, 6.365, 18.015], [6.859, 9.258, 21.945], [10.359, 4.009, 21.947], [8.107, 9.151, 15.603], [7.016, 8.92, 19.911], [5.067, 0.95, 18.409], [6.862, 8.007, 23.528], [1.812, 10.436, 20.405], [6.557, 3.775, 14.728], [5.106, 4.053, 23.902], [8.607, 4.054, 23.903], [3.322, 10.394, 18.367], [6.86, 1.285, 22.142], [5.37, 7.878, 19.306], [8.612, 6.862, 23.954], [5.11, 0.172, 22.428], [8.585, 4.277, 20.2], [1.942, 5.5, 20.21], [3.36, 4.008, 21.943], [3.196, 3.892, 19.755], [6.574, 3.822, 19.801], [1.609, 0.173, 22.426], [5.032, 5.156, 20.199], [5.11, 5.423, 22.429], [5.109, 9.302, 23.902], [8.609, 0.174, 22.428], [6.86, 4.007, 21.945], [2.742, 2.448, 18.185], [3.438, 8.962, 19.847], [1.608, 9.303, 23.899], [7.265, 2.256, 18.587], [8.52, 7.698, 20.393], [3.36, 9.257, 21.944], [10.36, 2.758, 23.529], [3.089, 3.334, 16.43], [1.609, 5.423, 22.429], [1.609, 6.862, 23.954], [2.303, 1.719, 15.606], [9.585, 9.52, 13.259], [10.159, 4.96, 15.628], [3.318, 7.92, 14.171], [1.772, 6.815, 19.503], [4.425, 7.081, 16.161], [1.55, 0.648, 15.273], [8.411, 7.754, 16.702], [0.256, 0.509, 15.69], [6.416, 9.758, 15.118], [8.696, 8.635, 18.125], [4.911, 2.555, 19.735], [6.436, 4.696, 17.953], [5.408, 10.42, 16.202], [3.06, 7.186, 18.775], [8.218, 1.357, 16.315], [5.583, 8.36, 14.474], [7.033, 0.377, 14.008], [5.31, 3.933, 14.658], [10.232, 3.612, 19.829], [5.101, 2.48, 16.809], [10.093, 1.826, 13.28], [4.413, 7.761, 15.004], [4.065, 4.112, 14.68], [9.666, 6.638, 16.08]]}, "structure_after_r2SCAN": {"cell_angstrom": [10.5, 10.5, 29.0], "elements": "O O Si O O O O O O O Si O O O Si Si O O Si Si O O Si Si O O Si O Si Si O Si Si Si Si Si O Si Si O Si O Si O O O O O Si O O O O O O Si O O O O O O O Si O O Si O O O O O Hf O O Hf O O O O O Hf Hf Hf O Hf O O O O Hf O O O Hf O O Hf Hf O O O O O O O Hf O O O Hf Hf Hf O O O O O O O O Hf O O O Hf Hf Hf O Hf O Hf O O Hf O O O O Hf Hf Hf O O O V O B O B V O V O O O O O O O O B V O O B O O", "tags": "010111010010110100001001011111000111000000000101000011110111110111111000211212212211112222212211112211211212211121122121221121121222211211221221111111111111111111111111", "positions_angstrom": [[8.918, 8.432, 8.225], [3.505, 10.169, 12.352], [9.775, 1.052, 6.991], [7.745, 10.147, 9.983], [9.993, 8.816, 10.539], [5.449, 0.831, 10.867], [4.837, 8.443, 7.823], [9.718, 7.086, 12.381], [6.283, 1.078, 8.439], [0.777, 1.049, 6.404], [6.197, 7.52, 11.051], [5.702, 6.305, 5.395], [1.922, 2.996, 12.088], [5.103, 6.604, 9.893], [7.134, 6.383, 6.267], [2.497, 9.367, 13.387], [3.78, 4.45, 5.14], [2.109, 9.531, 5.279], [1.842, 8.138, 6.12], [5.511, 2.351, 7.793], [7.13, 7.12, 16.7], [2.535, 3.349, 7.093], [4.111, 5.93, 5.79], [8.045, 3.837, 10.308], [6.579, 3.515, 7.57], [1.374, 8.644, 12.456], [0.483, 1.478, 9.727], [3.84, 4.756, 11.532], [10.292, 8.598, 12.144], [8.605, 8.801, 9.76], [4.159, 5.885, 7.414], [8.142, 3.76, 7.292], [2.794, 3.078, 8.662], [0.535, 2.106, 11.97], [2.238, 4.36, 11.258], [10.044, 5.524, 12.244], [8.94, 2.442, 6.692], [2.239, 0.499, 5.977], [9.228, 8.556, 6.634], [8.087, 7.658, 5.865], [5.133, 6.892, 8.257], [8.111, 5.044, 6.267], [3.501, 2.99, 5.829], [4.367, 2.756, 8.862], [4.866, 2.257, 6.319], [0.837, 0.695, 11.123], [2.849, 6.98, 5.471], [6.435, 4.357, 10.398], [3.508, 9.333, 8.152], [3.264, 0.193, 7.258], [6.653, 6.576, 7.809], [2.259, 8.384, 7.689], [7.62, 7.616, 10.37], [1.055, 5.406, 11.573], [10.375, 2.768, 10.554], [4.43, 10.083, 11.07], [0.204, 7.961, 6.177], [2.313, 4.263, 9.625], [7.709, 2.236, 10.47], [5.96, 6.302, 12.08], [5.454, 8.847, 11.291], [1.916, 10.524, 14.351], [8.663, 4.085, 8.803], [6.823, 0.964, 9.993], [3.582, 9.744, 9.705], [8.863, 4.752, 11.371], [5.282, 5.218, 11.065], [1.888, 1.792, 9.012], [10.102, 4.9, 13.713], [9.102, 10.183, 6.382], [2.8, 1.732, 5.046], [9.939, 0.973, 8.611], [10.593, 8.117, 23.136], [5.31, 10.398, 19.925], [1.665, 2.92, 19.739], [7.092, 2.87, 23.138], [1.425, 4.387, 15.656], [1.846, 4.163, 23.51], [3.593, 1.394, 21.749], [1.918, 7.997, 20.154], [10.591, 9.369, 21.552], [3.593, 2.868, 23.136], [1.593, 1.201, 18.415], [10.495, 8.626, 19.475], [0.749, 7.132, 18.403], [7.186, 3.219, 16.384], [8.843, 1.724, 23.563], [3.593, 6.645, 21.751], [7.094, 6.644, 21.75], [8.841, 9.413, 23.51], [8.843, 5.532, 22.038], [8.726, 10.535, 19.853], [10.594, 6.647, 21.747], [1.842, 1.722, 23.561], [9.088, 0.614, 14.342], [0.339, 4.63, 18.045], [9.131, 4.036, 16.032], [8.875, 0.709, 17.927], [3.593, 8.118, 23.138], [5.342, 1.722, 23.562], [0.219, 10.232, 18.116], [3.741, 4.782, 17.497], [10.592, 1.396, 21.75], [10.146, 2.207, 18.528], [6.958, 10.393, 17.961], [5.343, 6.972, 23.562], [5.058, 6.457, 17.709], [7.092, 9.368, 21.554], [10.592, 4.119, 21.556], [8.132, 9.199, 15.241], [7.224, 9.035, 19.544], [5.273, 1.029, 18.161], [7.094, 8.117, 23.137], [2.061, 10.581, 19.952], [6.606, 3.854, 14.357], [5.339, 4.163, 23.511], [8.839, 4.164, 23.512], [3.594, 10.393, 17.949], [7.093, 1.395, 21.751], [5.552, 7.984, 18.941], [8.845, 6.972, 23.563], [5.343, 0.282, 22.038], [8.861, 4.439, 19.757], [2.087, 5.556, 19.81], [3.592, 4.118, 21.552], [3.448, 3.948, 19.425], [6.842, 3.952, 19.44], [1.842, 0.282, 22.035], [5.245, 5.275, 19.796], [5.342, 5.532, 22.038], [5.342, 9.412, 23.511], [8.841, 0.283, 22.037], [7.092, 4.117, 21.554], [3.164, 2.442, 17.96], [3.607, 9.045, 19.483], [1.841, 9.413, 23.508], [7.5, 2.414, 18.212], [8.73, 7.805, 19.945], [3.593, 9.367, 21.553], [10.593, 2.868, 23.138], [3.234, 3.338, 16.229], [1.842, 5.533, 22.038], [1.842, 6.972, 23.563], [2.078, 1.615, 15.965], [9.497, 9.663, 12.98], [10.348, 5.002, 15.487], [3.206, 8.19, 14.221], [1.944, 6.898, 19.141], [4.564, 7.081, 15.89], [1.358, 0.71, 15.367], [8.549, 7.824, 16.35], [0.094, 0.559, 15.647], [6.447, 9.755, 14.769], [8.872, 8.75, 17.688], [5.23, 2.674, 19.459], [6.574, 4.783, 17.57], [5.482, 10.413, 15.868], [3.246, 7.24, 18.428], [8.223, 1.476, 15.954], [5.553, 8.386, 14.138], [7.032, 0.422, 13.673], [5.348, 3.761, 14.378], [10.507, 3.8, 19.343], [5.248, 2.532, 16.433], [10.067, 1.961, 13.208], [4.421, 7.85, 14.816], [4.087, 3.818, 14.347], [9.864, 6.691, 15.82]]}, "run_times": ["melt and quench of 2 cells with the learned potential PET-MAD, 64 runs (168 atoms): 3,073 to 8,856 s each on 4 vCPUs (AMD EPYC, Intel Xeon).", "r²SCAN relaxation, 128 runs (168 atoms): 133 to 904 s each on 16 vCPUs (AMD EPYC, Intel Xeon).", "HSE06 single point, 4 runs (168 atoms): 426 to 1,150 s each on 16 vCPUs (AMD EPYC, Intel Xeon)."]}